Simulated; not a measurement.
{"material": "amorphous Si₇₀B₁₅La₁₅ oxide", "nominal_atomic_percent": {"B": 5.26, "La": 5.26, "O": 64.91, "Si": 24.56}, "how_its_cells_were_made": "The learned potential PET-MAD-S 1.6 cooled 6 melts of about 98 atoms (starting temperature 4100 to 4400 K) at 110 to 120 K/ps, with its pressure corrected to DFT's, to 45% of their starting temperature, and then to 300 K in a few ps. VASP, in r²SCAN+rVV10 without spin, then relaxed each glass's atoms and volume at 0 K. Springs kept the hot anions from pairing. So fast a quench leaves more disorder than a real glass has, and the composition may really crystallise or unmix.", "caution": "Some of these results are doubtful; see the notes after them.", "cell": "Number 2 of 6. One cell's values scatter about the glass's.", "atoms_in_the_cell": {"B": 5, "La": 5, "O": 63, "Si": 24}, "structure": {"method": "A learned potential's quench, last relaxed in r²SCAN+rVV10 by our DFT code.", "cubic_cell_side_angstrom": 11.074, "positions_angstrom": {"B": [[4.7, 6.51, 0.85], [8.48, 3.72, 5.06], [2.55, 6.4, 5.95], [0.18, 2.42, 2.28], [2.72, 5.99, 8.67]], "La": [[10.95, 5.21, 6.99], [5.93, 4.09, 3.2], [0.35, 3.0, 10.34], [8.6, 6.92, 3.92], [1.96, 1.55, 6.71]], "O": [[1.3, 2.03, 2.97], [10.5, 3.47, 2.83], [4.0, 10.64, 3.25], [2.53, 4.42, 3.02], [4.43, 3.05, 10.14], [4.53, 1.13, 1.02], [8.28, 2.43, 1.99], [6.05, 6.68, 0.83], [3.42, 9.13, 5.58], [3.92, 3.2, 7.64], [2.14, 6.2, 7.26], [3.81, 6.31, 5.49], [6.64, 10.73, 5.65], [8.06, 6.17, 10.34], [10.31, 5.09, 9.25], [10.99, 0.47, 8.12], [5.43, 1.93, 6.09], [0.32, 8.9, 5.31], [5.9, 3.39, 1.17], [7.96, 8.67, 2.72], [8.99, 0.81, 6.39], [8.78, 1.81, 8.84], [8.84, 9.4, 5.52], [2.15, 2.07, 9.09], [10.4, 9.05, 7.69], [6.14, 7.67, 9.43], [4.22, 11.02, 7.09], [1.44, 8.5, 0.58], [6.59, 3.15, 8.13], [10.37, 7.19, 10.89], [3.87, 7.45, 0.32], [2.08, 6.97, 9.52], [9.32, 4.6, 5.39], [2.22, 3.51, 0.56], [1.9, 9.98, 7.77], [6.17, 1.18, 3.01], [8.51, 0.43, 3.86], [3.88, 2.25, 3.4], [0.14, 9.7, 9.95], [6.22, 6.26, 4.35], [2.05, 8.82, 3.47], [4.2, 5.37, 1.43], [1.74, 6.01, 0.95], [5.92, 7.04, 6.93], [7.56, 2.95, 4.74], [4.16, 6.04, 8.65], [10.72, 2.77, 7.26], [10.81, 7.28, 3.27], [8.19, 4.91, 2.69], [7.73, 8.69, 0.1], [1.51, 6.63, 5.08], [5.59, 4.53, 6.07], [6.6, 1.69, 10.41], [9.7, 7.05, 6.19], [2.13, 3.23, 5.26], [4.12, 8.59, 8.09], [2.3, 4.62, 9.07], [9.67, 4.53, 0.56], [10.0, 9.44, 1.15], [2.09, 0.16, 4.96], [6.56, 0.54, 8.08], [7.87, 10.98, 1.38], [10.89, 1.9, 1.1]], "Si": [[5.34, 2.31, 0.18], [10.08, 8.59, 6.19], [2.64, 4.76, 1.44], [9.8, 1.5, 7.6], [3.37, 9.61, 7.12], [7.0, 7.33, 10.74], [0.9, 7.88, 4.15], [8.23, 10.9, 5.32], [4.59, 0.95, 2.64], [2.85, 10.01, 4.26], [5.08, 7.32, 8.3], [8.38, 9.43, 1.4], [7.74, 1.0, 2.55], [9.62, 5.79, 10.53], [2.39, 2.95, 3.71], [5.41, 3.26, 7.02], [5.4, 6.12, 5.71], [10.97, 8.68, 0.14], [3.22, 3.27, 9.14], [5.72, 0.46, 6.7], [9.14, 3.83, 1.99], [0.38, 10.0, 8.42], [2.27, 7.24, 0.04], [7.13, 1.81, 8.92]]}}, "density": {"method": "The volume that VASP's r²SCAN+rVV10 gave after the learned potential's quench.", "known_error": "It was 4% from the measured density (root mean square) in 45 oxide glasses and dense films.", "g_per_cm3": 2.97}, "thermal_conductivity": {"method": "Calculated by the harmonic theory of Allen and Feldman, in r²SCAN+rVV10 without spin, by our plane-wave PAW DFT code. That relaxed the cell's atoms again at its volume, to 0.003 eV/Å, and found its force constants by perturbation theory, at 500 eV and Γ. They were interpolated to 4×4×4 wavevectors, with the long-ranged forces of the Born charges. A mode's diffusivity sums its couplings to the others by the heat flux, and we gave that sum's delta function a Gaussian's standard deviation of 1.5 meV, which is four spacings of the lower half of the modes. The modes have Bose–Einstein statistics, and the structure is frozen at every temperature. Anharmonicity, the long free paths of sound waves, any electrons' heat and a film's interfaces are left out.", "known_error": "It usually reads low, and it failed its check on films. For about 55 bulk oxide glasses at room temperature, it gave a median 0.8 of the measured value, and 0.65 to 1.1 for eight in ten. About a quarter of those were measured as diffusivities, which we multiplied by our own heat capacities. For 19 oxide and nitride films the median was 0.8 too, but that range was 0.5 to 1.6, and it predicted the changes between one laboratory's films no better than assuming none. In–Zn and In–Ga–Zn oxides read 0.45 to 0.75, and no oxide of Hf or Zr could be checked. Other temperatures are nearly unchecked, and the cold values can be much lower still, as Si₃N₄'s was at 100 K.", "at_300_k_w_per_m_k": 0.767, "along_x_y_and_z_at_300_k_w_per_m_k": [0.854, 0.781, 0.665], "by_temperature_w_per_m_k": {"100 K": 0.39, "150 K": 0.534, "200 K": 0.636, "250 K": 0.711, "300 K": 0.767, "400 K": 0.844, "500 K": 0.892, "600 K": 0.924}}, "dielectric_response": {"method": "Perturbation theory in r²SCAN+rVV10 by our DFT code, on a shifted 2×2×2 mesh, with the ions' part from the harmonic modes at Γ. One soft mode can dominate that part in a cell.", "known_error": "These weren't themselves checked against measurements. In 356 oxide cells both constants were a median 2% above those of a method in VASP, whose static constant erred by about 25% against measured oxides. That one was 1.6 to 1.8 times too high for five of nine films with much La or Zr, and only 0.4 to 0.6 of the four highest measured constants, those of Nb₂O₅, SrTa₂O₆, LaLuO₃ and a bismuth borate.", "electronic_dielectric_constant": 2.49, "static_dielectric_constant": 6.1, "mean_born_charges_e": {"B": 2.15, "La": 3.82, "O": -1.73, "Si": 3.28}}, "notes_on_the_results": {"caution": ["In this cell, as last relaxed in r²SCAN+rVV10 by our DFT code, boron has only two neighbours within 2 Å at 1 of 5 sites. The learned potential's fast quench often leaves such atoms, which a real glass needn't have. In r²SCAN+rVV10, cells with them typically have a harmonic mode at 1,800 to 2,100 cm⁻¹, which cells without them lack."]}, "run_times": ["r²SCAN+rVV10 relaxation, perturbation theory with a field and Allen–Feldman sums in our DFT code (97 atoms): 385 s on 16 vCPUs (AMD EPYC)."]}